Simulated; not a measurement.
{"formula": "Sr2AgAl7", "space_group": "P4mm", "property": "relaxed structure and formation energy", "method": {"name": "r²SCAN", "program": "dft", "known_error": "On alloys and other crystals with few anions or none in our tests, it missed measured formation enthalpies by 0.05 eV per atom and volumes by 1.5% on average. Its competing phases and elements may have used any of our builds. Put on one zero, their energies agreed within 0.13 meV per atom in nine of ten, but about one magnetic run in fifty ended in another state."}, "notes": ["A learned potential took the relaxation's first steps, and DFT finished it. No distortion of lower symmetry was looked for, except any that an order of spins or orbitals brings, so the crystal may be unstable against one.", "The hull is built from a list of measured and predicted phases of these elements, in the same method. Most of those were relaxed by a learned potential and then loosely by DFT, which in a few left the potential's cell as it was.", "In our tests the cohesive energies of 22 transition metals missed by 0.4 eV per atom on average, and a compound carries its elements' errors in proportion.", "The states at the Fermi level are averaged over about 0.1 eV.", "A label such as Sr1 counts that element's sites, in the structure's order.", "The formation energy is relative to fcc Sr (ferromagnetic in r²SCAN, unlike the real metal; the moments lower that metal by about 8 meV per Sr atom), fcc Ag and fcc Al."], "caution": "Some of these results are doubtful; see the notes after them.", "values": {"formation_energy_eV_per_atom": -0.29, "energy_above_hull_meV_per_atom": 0, "cohesive_energy_eV_per_atom": 3.45, "band_gap_eV": 0.0, "states_at_fermi_level_per_eV_per_atom": 0.23, "unenhanced_sommerfeld_coefficient_mJ_per_K2_per_mol_of_atoms": 0.53, "density_g_per_cm3": 3.58, "volume_Å3_per_atom": 21.87, "magnetic_order": "none", "dimensions_of_bonding": 3, "is_polar": true, "nearest_neighbours_Å": {"Ag–Al": 2.64, "Al–Al": 2.65, "Sr–Al": 3.32}, "neighbours": {"Sr1": "16 Al at 3.33 to 3.64 Å", "Sr2": "12 Al (4 at 3.32 and 8 at 3.63 Å) and 4 Ag at 3.35 Å", "Ag": "5 Al (1 at 2.64 and 4 at 2.67 Å) and 4 Sr at 3.35 Å", "Al1": "1 Ag at 2.64 Å, 4 Al at 2.71 Å and 4 Sr at 3.32 Å", "Al2 and Al3": "5 Al at 2.65 to 2.69 Å and 4 Sr at 3.33 to 3.34 Å", "Al4": "2 Ag at 2.67 Å, 6 Al (2 at 2.69 and 4 at 3.06 Å) and 4 Sr at 3.63 Å [distorted cuboctahedron]", "Al5": "8 Al (2 at 2.69, 2 at 2.71 and 4 at 3.06 Å) and 4 Sr (2 at 3.63 and 2 at 3.64 Å) [distorted cuboctahedron]"}, "lowest_mixture_of_other_formulas": [{"formula": "SrAl4", "space_group": "I4/mmm", "share_of_atoms": 0.5, "formation_energy_eV_per_atom": -0.26, "structure_is_from": "the Materials Project"}, {"formula": "SrAgAl3", "space_group": "I4mm", "share_of_atoms": 0.5, "formation_energy_eV_per_atom": -0.3, "structure_is_from": "the Materials Project"}], "energy_above_that_mixture_meV_per_atom": -10}, "structure": {"cell": {"a": 4.331, "c": 11.661}, "sites": [["Sr", "1a", 0, 0, 0], ["Sr", "1b", 0.5, 0.5, 0.4996], ["Ag", "1a", 0, 0, 0.3835], ["Al", "1a", 0, 0, 0.6098], ["Al", "1b", 0.5, 0.5, 0.1126], ["Al", "1b", 0.5, 0.5, 0.8855], ["Al", "2c", 0.5, 0, 0.2494], ["Al", "2c", 0.5, 0, 0.7492]], "relaxed_in": "r²SCAN", "before_relaxation": {"source": "a guess, made by putting other elements into another crystal's structure, and relaxing or resizing it with learned potentials", "space_group": "P4mm", "cell": {"a": 4.385, "c": 11.339}, "sites": [["Sr", "1a", 0, 0, 0], ["Sr", "1b", 0.5, 0.5, 0.4993], ["Ag", "1a", 0, 0, 0.3809], ["Al", "1a", 0, 0, 0.6119], ["Al", "1b", 0.5, 0.5, 0.1127], ["Al", "1b", 0.5, 0.5, 0.8826], ["Al", "2c", 0.5, 0, 0.2479], ["Al", "2c", 0.5, 0, 0.7484]]}}, "notes_on_the_results": {"notes": ["Learned potentials relaxed some other structures of this formula and put them higher, and DFT didn't calculate them, so one may still be lower. The nearest is in space group P-4m2, and is estimated to lie about 20 meV per atom higher.", "The relaxed crystal is itself among the listed phases, one built by analogy with a form of La₂CuAl₇.", "No moments survive from a start with parallel spins."]}, "run_times": {"relaxation_and_ground_state": ["The learned potential PET-MAD, first guess at the structure, which DFT may not use (10 atoms): 13 s on 4 vCPUs (AMD EPYC).", "r²SCAN single point, 4 runs (10 atoms): from 8 s (144 k-points, light settings) to 14 s (384 k-points) on 4 vCPUs (AMD EPYC), summing to 46 s.", "r²SCAN relaxation, 2 runs (10 atoms): 8 s (384 k-points, 4 steps) and 9 s (196 k-points, 6 steps) on 16 vCPUs (AMD EPYC).", "r²SCAN single point with band energies (10 atoms, 196 k-points, bands at 121 k-points): 9 s on 16 vCPUs (AMD EPYC).", "Together these used 11 vCPU-minutes."]}}